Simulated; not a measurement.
{"formula": "YScSe3", "space_group": "R3c", "property": "spin–orbit splittings at the band edges", "method": {"name": "r²SCAN with spin–orbit coupling", "program": "dft", "known_error": "In our tests on 11 semiconductors with no atom heavier than tellurium, r²SCAN's split-off energies were typically 5% under the measured ones (in Carrier and Wei, arXiv:cond-mat/0403409), while its gaps are usually too narrow, and its spin splittings have had only one test against measurement (Sakano et al., arXiv:1205.3005)."}, "notes": ["The bands, and so the gap, were made self-consistent with spin–orbit coupling, with no atom moved.", "Coordinates of k are in the reciprocal axes of the conventional cell.", "The remaining notes are on the crystal's structure and ground state.", "The gap in r²SCAN+rVV10 is typically 20 to 30% too narrow, by our tests."], "values": {"r²SCAN_gap_without_the_coupling_eV": 1.86, "r²SCAN_gap_with_the_coupling_eV": 1.76, "valence_top_at": "Γ", "conduction_bottom_at": "near k = (0.33, 0.33, 0)", "valence_split_off_energy_eV": 0.42, "valence_spin_splitting_meV": 0, "valence_spin_splitting_coefficient_α_eV_Å": "under 0.05", "conduction_spin_splitting_meV": 4}, "structure": {"cell": {"a": 6.95, "c": 18.722}, "sites": [["Y", "6a", 0, 0, 0], ["Sc", "6a", 0, 0, 0.195], ["Se", "18b", 0.04, 0.3459, 0.2698]], "relaxed_in": "r²SCAN+rVV10", "starting_structure": "a calculated one from the Alexandria database"}, "ground_state": {"method": "r²SCAN+rVV10", "program": "dft", "energy_above_hull_meV_per_atom": 46, "magnetic_order": "none"}, "notes_on_the_results": {"notes": ["Without the coupling, the valence edge at Γ has three levels within 112 meV. With it, the second pair of levels there lies 83 meV lower than the first, and the third 467 meV lower. That fits one threefold level which the crystal field has split, with a split-off energy of 416 meV, though the levels' orbitals weren't examined.", "Without the coupling, the conduction edge isn't a threefold level that lies clear of the other bands, so it gets no split-off energy.", "Spins at the valence edge: the band's two branches lie within 1 meV of each other. Near Γ they have no splitting that is linear in k, or one with a coefficient under 0.05 eV Å. The fit gives about 0.018, which is too small to be resolved here.", "Spins at the conduction edge: the band's two branches lie 3.5 meV apart. The edge is a valley away from the k-points at which time reversal makes them meet, so it has no linear coefficient."]}, "run_times": {"this_property": ["r²SCAN single point, 2 runs (10 atoms): 14 s (50 k-points) and 25 s (162 k-points) on 4 vCPUs (Intel Xeon).", "r²SCAN single point with band energies, 2 runs (10 atoms, 50 k-points): 18 s (bands at 11 k-points) and 24 s (bands at 33 k-points) on 4 vCPUs (Intel Xeon).", "r²SCAN+SOC single point with band energies (10 atoms, 50 k-points, with a search for the band edges over many further k-points): 33 s on 16 vCPUs (Intel Xeon).", "Together these used 14 vCPU-minutes."]}}